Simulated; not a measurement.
{"formula": "Zr2CuSb3", "space_group": "P-4m2", "property": "phonon-limited electrical resistivity", "method": {"name": "Harmonic phonons and their coupling to the electrons by linear response in r²SCAN, without spin–orbit coupling, and then the Boltzmann equation, whose result our own script scales to the converged plasma energy", "program": "dft", "known_error": "In our tests it gave 0.35 to 1.6 times the measured resistivities of 37 compounds, and typically 0.85 times."}, "notes": ["The mesh of phonons stands for a supercell 11 Å wide. The electrons' smearing of 0.4 eV, with which the phonons were calculated, can hide a weak charge-density wave. For the sums over the Fermi surface, the phonons and their coupling were interpolated onto a much denser mesh.", "The resistivity that is given without an axis is the inverse of the conductivity's mean over directions, the mean free path is a mean too, and the plasma energy a root mean square.", "In our tests on 20 superconductors, λ in r²SCAN was typically 1.5 times the value inferred from experiment."], "caution": "Some of these results are doubtful; see the notes after them.", "structure": {"cell": {"a": 3.926, "c": 8.633}, "sites": [["Zr", "2g", 0, 0.5, 0.2634], ["Cu", "1a", 0, 0, 0], ["Sb", "1b", 0.5, 0.5, 0], ["Sb", "2g", 0, 0.5, 0.623]], "relaxed_in": "r²SCAN", "starting_structure": "a measured one from the Crystallography Open Database"}, "values": {"resistivity_300K_microohm_cm": 40, "resistivity_by_axis_300K_microohm_cm": {"a": 29, "c": 140}, "resistivity_rise_300K_percent_per_K": 0.35, "resistivity_77K_microohm_cm": 7.2, "resistivity_of_8nm_wire_along_best_of_three_axes_300K_microohm_cm": 51, "current_weighted_mean_free_path_300K_nm": 5.9, "drude_lifetime_300K_fs": 9.7, "electronic_thermal_conductivity_by_wiedemann_franz_300K_W_per_m_K": 18, "plasma_energy_eV": 3.6, "plasma_energy_by_axis_eV": {"a": 4.2, "c": 1.7}, "root_mean_square_fermi_speed_1e6_m_per_s": 0.53, "states_of_both_spins_at_fermi_level_per_eV_per_atom": 0.39, "electron_phonon_coupling_lambda": 0.37, "transport_electron_phonon_coupling": 0.41, "phonon_energy_below_which_half_of_the_transport_coupling_lies_meV": 13, "phonon_energy_below_which_half_of_the_resistivity_at_77K_lies_meV": 11}, "ground_state": {"method": "r²SCAN", "program": "dft", "energy_above_hull_meV_per_atom": 65, "magnetic_order": "none"}, "notes_on_the_results": {"notes": ["The density of states is averaged over much less than 0.1 eV, and a mean over that range differs from it.", "In μΩ cm, the resistivity is 1207 times the transport coupling, λ_tr, over the square of the plasma energy in eV, times 0.97 for how fully 300 K excites the phonons, and times 1.06 for the rest: the current favours the states that scatter least, and the bands change within kT of the Fermi level. The rise with temperature and the value at 77 K are by Ziman's formula, which at 77 K lay 10 to 80% above the full Boltzmann equation in our tests.", "The wire is a square one along a, the best of three directions at right angles, whose walls scatter every electron diffusely. Wires in other directions may differ: in our two tests on cubic metals, they gave up to 7% more in NiAl, and about twice as much in ReO₃.", "The mean free path isn't scaled to the converged plasma energy, and its convergence with the mesh for the Fermi surface wasn't checked. With an eighth of the points on the mesh for the Fermi surface, the resistivity comes out 2% lower, and changes by up to 2% along single directions, and the wire's differs by 1%. The full mesh's density of states is within 3% of the converged one. The phonons' own mesh wasn't refined. At q = (0, 0, 0.5), q = (0.5, 0, 0.5) and q = (0.5, 0.5, 0.5) in the reciprocal axes of the cell that is given, where a distortion would double the primitive cell, the phonons are merely interpolated, so an instability there could be missed."]}, "run_times": {"this_property": ["r²SCAN single point, 2 runs (6 atoms): 5 s (64 k-points) and 15 s (648 k-points) on 4 vCPUs (AMD EPYC).", "r²SCAN relaxation (6 atoms, 294 k-points, 4 steps): 14 s on 4 vCPUs (AMD EPYC).", "r²SCAN relaxation (6 atoms, 648 k-points, 4 steps): 10 s on 16 vCPUs (AMD EPYC).", "r²SCAN DFPT electron–phonon coupling with its ground state, Boltzmann resistivity and Eliashberg equations (6 atoms, 216 k-points, 8-point q-mesh, 4,096-point fine k- and q-mesh): 25 min on 16 vCPUs (AMD EPYC).", "Together these used 6.8 vCPU-hours."]}}